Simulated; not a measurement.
{"material": "amorphous Sn₅₀In₁₈Si₁₈Ga₁₄ oxide", "nominal_atomic_percent": {"Ga": 4.93, "In": 6.34, "O": 64.79, "Si": 6.34, "Sn": 17.61}, "how_its_cells_were_made": "The learned potential PET-MAD-S 1.6 cooled 6 melts of about 100 atoms (starting temperature 3200 to 3800 K) at 70 to 84 K/ps, with its pressure corrected to DFT's, to 45% of their starting temperature, and then to 300 K in a few ps. VASP, in r²SCAN+rVV10 without spin, then relaxed each glass's atoms and volume at 0 K. Springs kept the hot anions from pairing. So fast a quench leaves more disorder than a real glass has, and the composition may really crystallise or unmix.", "cell": "Number 1 of 6. One cell's values scatter about the glass's.", "atoms_in_the_cell": {"Ga": 5, "In": 7, "O": 66, "Si": 6, "Sn": 18}, "structure": {"method": "A learned potential's quench, last relaxed in r²SCAN+rVV10 by our DFT code.", "cubic_cell_side_angstrom": 10.939, "positions_angstrom": {"Ga": [[7.8, 3.27, 9.15], [10.02, 3.92, 7.12], [2.09, 4.49, 1.84], [2.09, 4.41, 7.39], [3.02, 2.8, 9.72]], "In": [[5.44, 8.35, 9.16], [6.29, 8.11, 4.81], [10.76, 0.98, 9.12], [9.17, 3.56, 3.84], [4.0, 2.09, 1.5], [3.33, 7.89, 6.8], [8.38, 9.28, 7.85]], "O": [[4.94, 7.99, 0.2], [8.03, 4.71, 2.46], [7.1, 1.36, 6.78], [2.57, 9.55, 0.25], [1.8, 5.93, 3.01], [2.04, 9.6, 6.47], [4.88, 9.06, 6.12], [10.39, 8.56, 7.64], [6.24, 10.37, 10.63], [1.42, 7.72, 9.62], [5.4, 3.94, 0.94], [9.9, 6.11, 9.88], [9.81, 5.74, 7.11], [2.65, 3.39, 0.44], [3.54, 4.15, 8.54], [4.16, 1.47, 10.38], [4.04, 10.82, 1.92], [8.35, 4.22, 10.74], [5.78, 5.78, 10.26], [7.51, 7.99, 9.27], [3.5, 9.11, 8.73], [6.05, 1.75, 1.97], [0.72, 3.52, 6.45], [2.6, 1.65, 5.72], [4.78, 6.76, 7.9], [2.85, 7.31, 4.85], [9.5, 2.43, 6.0], [5.6, 6.22, 4.96], [7.19, 10.19, 2.06], [5.45, 4.03, 6.41], [1.81, 2.03, 8.63], [7.88, 7.88, 6.24], [6.36, 10.21, 8.13], [5.65, 3.74, 3.97], [1.66, 0.68, 1.79], [0.37, 0.63, 7.04], [2.82, 4.57, 5.58], [8.86, 2.29, 2.02], [7.44, 5.05, 8.4], [7.86, 4.75, 5.24], [7.46, 1.74, 10.53], [10.8, 2.18, 10.85], [8.26, 6.97, 0.94], [0.21, 0.0, 4.45], [4.35, 0.84, 7.68], [9.57, 3.01, 8.67], [8.03, 7.14, 3.62], [1.37, 10.43, 9.12], [8.13, 1.52, 4.33], [6.03, 2.92, 8.87], [3.02, 3.16, 3.02], [0.11, 2.57, 3.51], [9.89, 10.72, 1.21], [3.62, 5.9, 1.36], [0.29, 4.5, 1.33], [5.01, 1.18, 4.71], [6.07, 6.23, 2.01], [9.05, 10.68, 9.38], [4.98, 8.42, 3.07], [6.81, 10.17, 4.81], [2.17, 8.99, 2.68], [10.39, 5.2, 4.55], [1.66, 6.35, 7.02], [9.07, 10.63, 6.28], [0.84, 4.76, 8.89], [10.82, 7.71, 5.08]], "Si": [[2.48, 10.23, 1.71], [8.43, 1.15, 5.91], [7.67, 6.31, 2.28], [5.15, 5.58, 0.85], [6.2, 4.76, 5.12], [2.17, 9.13, 9.7]], "Sn": [[1.29, 6.02, 4.95], [3.27, 7.35, 2.91], [5.44, 9.42, 1.36], [10.6, 4.2, 10.46], [7.9, 6.24, 10.06], [2.38, 0.4, 7.51], [5.59, 10.91, 6.31], [0.62, 1.78, 5.31], [8.19, 10.86, 0.26], [0.07, 9.6, 5.92], [10.74, 1.45, 1.82], [5.74, 0.95, 9.29], [9.08, 6.57, 5.35], [7.27, 3.2, 1.23], [6.59, 0.65, 3.48], [0.17, 6.78, 8.4], [3.93, 3.02, 4.83], [5.39, 4.89, 8.24]]}}, "density": {"method": "The volume that VASP's r²SCAN+rVV10 gave after the learned potential's quench.", "known_error": "It was 4% from the measured density (root mean square) in 45 oxide glasses and dense films.", "g_per_cm3": 5.73}, "thermal_conductivity": {"method": "Calculated by the harmonic theory of Allen and Feldman, in r²SCAN+rVV10 without spin, by our plane-wave PAW DFT code. That relaxed the cell's atoms again at its volume, to 0.003 eV/Å, and found its force constants by perturbation theory, at 500 eV and Γ. They were interpolated to 4×4×4 wavevectors, with the long-ranged forces of the Born charges. A mode's diffusivity sums its couplings to the others by the heat flux, and we gave that sum's delta function a Gaussian's standard deviation of 1.1 meV, which is four spacings of the lower half of the modes. The modes have Bose–Einstein statistics, and the structure is frozen at every temperature. Anharmonicity, the long free paths of sound waves, any electrons' heat and a film's interfaces are left out.", "known_error": "It usually reads low, and it failed its check on films. For about 55 bulk oxide glasses at room temperature, it gave a median 0.8 of the measured value, and 0.65 to 1.1 for eight in ten. About a quarter of those were measured as diffusivities, which we multiplied by our own heat capacities. For 19 oxide and nitride films the median was 0.8 too, but that range was 0.5 to 1.6, and it predicted the changes between one laboratory's films no better than assuming none. In–Zn and In–Ga–Zn oxides read 0.45 to 0.75, and no oxide of Hf or Zr could be checked. Other temperatures are nearly unchecked, and the cold values can be much lower still, as Si₃N₄'s was at 100 K.", "at_300_k_w_per_m_k": 0.721, "along_x_y_and_z_at_300_k_w_per_m_k": [0.731, 0.74, 0.691], "by_temperature_w_per_m_k": {"100 K": 0.398, "150 K": 0.527, "200 K": 0.615, "250 K": 0.677, "300 K": 0.721, "400 K": 0.775, "500 K": 0.805, "600 K": 0.823}}, "dielectric_response": {"method": "Perturbation theory in r²SCAN+rVV10 by our DFT code, on a shifted 2×2×2 mesh, with the ions' part from the harmonic modes at Γ. One soft mode can dominate that part in a cell.", "known_error": "These weren't themselves checked against measurements. In 356 oxide cells both constants were a median 2% above those of a method in VASP, whose static constant erred by about 25% against measured oxides. That one was 1.6 to 1.8 times too high for five of nine films with much La or Zr, and only 0.4 to 0.6 of the four highest measured constants, those of Nb₂O₅, SrTa₂O₆, LaLuO₃ and a bismuth borate.", "electronic_dielectric_constant": 3.78, "static_dielectric_constant": 11.3, "mean_born_charges_e": {"Ga": 3.01, "In": 3.42, "O": -1.98, "Si": 3.36, "Sn": 3.99}}, "run_times": ["r²SCAN+rVV10 relaxation, perturbation theory with a field and Allen–Feldman sums in our DFT code (102 atoms): 635 s on 16 vCPUs (AMD EPYC)."]}